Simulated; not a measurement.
{"fragment": "P2", "formula": "P2", "face": "C54-TiSi₂(111)", "about": "Part of a survey of atoms and small clusters of C, B, Si and P, some with N or O, which a precursor or co-reactant might leave in the thermal atomic layer deposition of TiSi2 on itself. The slab was cut from the crystal at rev-vdW-DF2's lattice (a = 4.805, b = 8.267, c = 8.541 Å), and is 6.9 Å thick, with its lowest 42% of atoms held and Si outermost. In rev-vdW-DF2 it had the lowest surface energy of 26 endings of 9 low-index faces that aren't polar, each in its smallest cell, at chemical potentials midway between those of the film's equilibria with its two neighbouring solids. In rev-vdW-DF2's tests of this slab with Cl, CO and an adatom, a finer k-mesh than the energies' moved an energy of adsorption by up to 0.01 eV (1.1%), a wider cell (where the site was the same) by 0.006 eV (0.5%), and more held layers by 0.04 eV (3.5%), where the percentages are of those energies' mean size. The film is taken to be this form of the crystal, though it may grow in another, or be amorphous.", "method": "Plane-wave PAW DFT. rev-vdW-DF2 made the structures and vibrations, from starts that learned potentials proposed, and r²SCAN+rVV10, optB88-vdW and RPBE are single points on those structures. optB88-vdW is close kin to rev-vdW-DF2, so their agreement shows little, and RPBE has no dispersion, so it binds large fragments too weakly. A star marks what is adsorbed. Each fragment is alone in its cell on a clean face, where a film that grows is crowded and rough. Energies are electronic, with no zero-point energy unless they say so. The slab is Ti24Si48, with its lowest 30 atoms held, in a cell of 1.36 nm² by 22.5 Å, with a dipole correction. Its k-mesh is 2×2 shifted for structures and 3×3 for energies, which are extrapolated from a Gaussian smearing of 0.2 eV. Each energy had a search for lower electronic states. rev-vdW-DF2's also tested for a magnet, and the other methods have spin only where it found one. Free molecules and solids were relaxed in rev-vdW-DF2 too, in cells and meshes of their own, and each method has one cutoff for them and the slab. Atoms count as bonded within 1.22 times the sum of their covalent radii plus 0.1 Å, and hollows of different stacking aren't told apart. Wavenumbers are with the slab held still, so by the reduced mass the stretch of a bond to one of its atoms is too low, by up to about half where that atom is much the lighter.", "search": "The learned potential PET-MAD relaxed 40 starts, which were made by docking it at random sites. It then tried 16 changes to the lowest. Another learned potential relaxed 48 more starts. DFT relaxed 5 of the proposed structures.", "known_errors": ["Against 9 binding energies of H, O and small molecules on Ru, Rh and Ir, derived from measurements, the mean absolute error was 0.33 eV (29% of the mean size) in rev-vdW-DF2, 0.49 (43%) in r²SCAN+rVV10, 0.33 (29%) in optB88-vdW and 0.29 (25%) in RPBE. In rev-vdW-DF2, all of them were too strong. RPBE's error is mostly that of NH₃ and two alkanes, which it binds too weakly or not at all. In rev-vdW-DF2, 7 differences between them of over 0.2 eV (0.61 on average) were 25% off, and 100% had the right sign. So rev-vdW-DF2 missed our pass mark (0.2 eV and 25%, with differences under 50% off and 85% right in sign). Trends between faces are barely tested. No measured case had a halogen, a precursor or a large ligand, or was on Mo or a compound.", "No measured case had B, Si, P, a bare cluster or a C–C scission, and the error in an energy of formation grows with each atom.", "A random 75 early fragments were searched again, about three times as hard and from another seed. In rev-vdW-DF2 that found a state over 0.1 eV lower (3% of a mean formation energy) in 6 of them, by at most 0.8 eV. The larger ones among them had had about 50 to 65 starts on PET-MAD, where later ones have 112."], "first_starts_that_became_something_else_on_PET-MAD": {"2 P*": 7}, "formation_energy_eV": {"reaction": "2 PH3(g) → P2* + 3 H2(g)", "rev-vdW-DF2": -1.5, "r²SCAN+rVV10": -1.3, "optB88-vdW": -1.34, "RPBE": -0.72, "range": "0.78 eV, 64% of their mean size (0.20 eV without RPBE)", "signs": "agree"}, "formation_energy_per_atom_eV": {"rev-vdW-DF2": -0.75, "r²SCAN+rVV10": -0.65, "optB88-vdW": -0.67, "RPBE": -0.36}, "in_rev-vdW-DF2": {"bonded": "P to 2 Si and 2 Ti (×2)", "bonds_to_the_slab_Å": {"P1–Si(s)": [2.39, 2.54], "P1–Ti(s)": [2.59, 2.79], "P2–Si(s)": [2.32, 2.39], "P2–Ti(s)": [2.68, 2.84]}, "own_bonds_Å": {"P1–P2": 2.23}, "bader_charge_e": -1.4, "bader_charges_e": {"P1": -0.62, "P2": -0.78}, "work_function_eV": {"clean": 4.68, "with_it": 4.71}, "d_band_centre_of_the_bonded_atoms_when_clean_eV": 1.1, "largest_move_of_a_slab_atom_Å": 0.39, "wavenumbers_cm-1": "127 141 214 224 240 340", "poses_and_their_eV_above_it_on_the_structures_mesh": [["P to 2 Si and 2 Ti (×2)", 0.0], ["P to 2 Si and 1 Ti (×2)", 0.05], ["P to 2 Si and 1 Ti; P to 1 Si and 1 Ti", 0.05], ["P to 2 Si and 2 Ti (×2)", 0.34]], "structure_Å": "P1 0.00 0.00 0.82; P2 -2.22 -0.18 0.87; Ti(s) -1.14 0.47 -1.68; Ti(s) 1.78 -0.28 -1.03; Si(s) 0.64 2.08 -0.48; Si(s) 0.32 -2.24 0.06; Ti(s) -4.13 -0.28 -1.01; Si(s) -2.19 -1.90 -0.78; Si(s) -2.87 1.94 0.19"}, "doubts": ["Some of these results are doubtful; see the notes after them."], "notes_on_the_results": {"doubts": ["In DFT 1 of its 5 starts didn't stay whole, and the lowest of those became 2 P*, so this minimum may be a high and short-lived one, whose energy is no guide to how strongly the face binds it."]}, "run_times": ["a search for a fragment's poses with the learned potential PET-MAD (74 atoms): 130 s on 16 vCPUs (Intel Xeon).", "relaxations with a learned potential, and not DFT (74 atoms): 4 s on one shared H100.", "rev-vdW-DF2 relaxation of a slab, 6 runs (72 to 74 atoms): 25 to 144 s each on 16 vCPUs (AMD EPYC, Intel Xeon).", "rev-vdW-DF2 single point on a slab, with a search for lower electronic states, 4 runs (72 to 74 atoms): 15 to 373 s each on 16 vCPUs (AMD EPYC, Intel Xeon).", "r²SCAN+rVV10 single point on a slab, with a search for lower electronic states, 2 runs (72 to 74 atoms): 68 to 226 s each on 16 vCPUs (AMD EPYC, Intel Xeon).", "optB88-vdW single point on a slab, with a search for lower electronic states, 2 runs (72 to 74 atoms): 23 to 113 s each on 16 vCPUs (AMD EPYC, Intel Xeon).", "RPBE single point on a slab, with a search for lower electronic states, 2 runs (72 to 74 atoms): 29 to 31 s each on 16 vCPUs (AMD EPYC).", "rev-vdW-DF2 force constants of an adsorbate by finite differences in the DFT code (74 atoms): 380 s on 16 vCPUs (Intel Xeon)."]}